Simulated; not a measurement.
{"formula": "Cs3LiPu2Cl9", "space_group": "P-3m1", "property": "magnetic ground state among collinear orders", "method": {"name": "r²SCAN+U (U = 1 eV on Pu)", "program": "dft", "known_error": "Our tests don't give its error for the magnetic order of a compound of Np or Pu, and it can choose the wrong order, or give one to a crystal that really has none."}, "notes": ["The moments are spins alone, and a site's is that within a sphere whose radius is about 0.4 of its atom's shortest bond.", "The values with spin–orbit coupling rest on a further run, with no atom moved and the spins started along c. All the others leave it out. A small change in an actinide's spin doesn't show that the coupling matters little.", "The polarisation is averaged over about 0.1 eV.", "In our tests, r²SCAN+U put plutonium's dihalides, Pu₂Cl₅ and Pu₂Br₅ 40 to 110 meV per atom below mixtures of the metal and the trihalide. That is doubtful, since a study of the phase diagram of Pu and PuCl₃ found no lower chloride (Los Alamos report LADC-5728).", "The moments on plutonium are the spins alone, without the orbital moment, which opposes the spin and is usually as large or larger. The real moments on plutonium, and their order, may be quite different, and in many such metals they vanish. With five 5f electrons plutonium's real moment is about 1 μB at most, and with six it is zero, so a larger spin here doesn't mean a larger real moment."], "caution": "Some of these results are doubtful; see the notes after them.", "values": {"magnetic_order": "ferromagnetic", "kind_of_order_is_decided_in_this_method": false, "net_moment_μB_per_formula_unit": 11.0, "magnetisation_T": 0.27, "site_moments_μB": {"Pu": 5.07}, "spin_polarisation_at_fermi_level_percent": 100, "whole_band_gap_of_the_insulating_spin_eV": 5.96, "with_spin_orbit": {"sizes_of_spin_moments_μB": {"Pu": 4.91}, "net_spin_moment_μB_per_formula_unit": 10.72}, "without_it_on_the_same_k_points": {"sizes_of_spin_moments_μB": {"Pu": 5.07}, "net_spin_moment_μB_per_formula_unit": 11.0}, "list_of_orders": [{"order": "spins opposed in 1/3 of the Pu–Pu pairs at 5.64 Å, none at 7.38 Å and all at 7.41 Å", "energy_meV_per_magnetic_atom": -0.1}, {"order": "parallel spins", "energy_meV_per_magnetic_atom": 0}, {"order": "spins opposed in 1/3 of the Pu–Pu pairs at 5.64 Å, all at 7.38 Å and none at 7.41 Å", "energy_meV_per_magnetic_atom": 0.2}, {"order": "spins opposed in none of the Pu–Pu pairs at 5.64 Å, all at 7.38 Å and all at 7.41 Å", "energy_meV_per_magnetic_atom": 0.3}, {"order": "spins opposed in all of the Pu–Pu pairs at 5.64 Å, none at 7.38 Å and none at 7.41 Å", "energy_meV_per_magnetic_atom": 35}]}, "structure": {"cell": {"a": 7.665, "c": 9.431}, "sites": [["Cs", "1a", 0, 0, 0], ["Cs", "2d", "1/3", "2/3", 0.3436], ["Li", "1b", 0, 0, 0.5], ["Pu", "2d", "1/3", "2/3", 0.8145], ["Cl", "3e", 0.5, 0, 0], ["Cl", "6i", 0.1594, 0.8406, 0.6604]], "relaxed_in": "r²SCAN+U (U = 1 eV on Pu)", "starting_structure": "a calculated one from the Alexandria database"}, "ground_state": {"method": "r²SCAN+U", "program": "dft", "energy_above_hull_meV_per_atom": 0}, "notes_on_the_results": {"notes": ["By their coarse meshes of k-points, the list's energies can be several meV off.", "The magnetic order is undecided, since the lowest states are too close to rank with confidence. One of them has opposed spins and no net moment, and the values are for another. The pairs that Cl bridges at over 140° are Pu–Cl–Pu at 5.64 Å (180°).", "No state is clearly lower than this one, of those found from 12 collinear starts. The list's distances and energies, per Pu, are from rougher runs with fewer k-points, on the structure relaxed from parallel spins. With the full k-points, and relaxed only where that promised a gain, the best other state lies 0.1 meV per Pu lower. That is so slight that parallel spins are shown by convention. The list leaves out further states, from +10.1 up.", "An order of the f orbitals strains the crystal by up to 0.4% and shifts atoms by up to 0.02 Å, which is averaged out in the structure that is given.", "The electrons with a U may settle in several states, and this is the lowest that a search found in this cell. The orbitals with a U have less symmetry than the starting structure, and the atoms were free to follow. A run that starts from free atoms' orbitals, with high parallel spins, ends instead in another metallic state. That lies 17 meV per atom above the lowest state that a search of the orbitals finds, with both on a starting guess that a learned potential had relaxed and DFT hadn't.", "The ground state's Fermi level lies about 0.2 eV above a gap of about 0.9 eV, with 1 electron between them for every 15 atoms, and about 0.2 eV below a gap of about 0.5 eV, with 1 hole between them for every 15 atoms. It is a half-metal, with its gap in the minority spin.", "The crystal comes out as a metal with its U, which suits insulators: a U favours moments, and an order of charges or orbitals that would open a gap can be missed."]}}